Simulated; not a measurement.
{"formula": "NaRhF5", "space_group": "C2/c", "property": "band gap", "method": {"name": "HSE06, without phonons or spin–orbit coupling", "program": "dft", "known_error": "In our one test on a magnet of a 4d or 5d metal HSE06's gap was about 2 eV wider than the measured one, and in 44 magnetic insulators of 3d metals it missed by 0.7 eV on average."}, "notes": ["Excitations within a partly filled d shell can absorb light far below this gap.", "An atomic sphere holds only a third to three quarters of a 4d or 5d ion's spin.", "Coordinates of k are in the reciprocal axes of the conventional cell.", "The remaining notes are on the crystal's structure and ground state.", "r²SCAN can choose the wrong magnetic order, or give one to a crystal that really has none."], "caution": "The crystal's structure or ground state is in some doubt; see the notes after the results.", "values": {"band_gap_eV": 2.53, "gap_type": "direct", "valence_top_at": "zone-boundary point k = (0.5, 0.5, 0)", "conduction_bottom_at": "zone-boundary point k = (0.5, 0.5, 0)", "least_direct_gap_eV": 2.53, "sizes_of_the_largest_moments_within_atomic_spheres_μB": {"Rh": 0.59}}, "structure": {"cell": {"a": 9.037, "b": 6.56, "c": 7.502, "beta": 114.86}, "sites": [["Na", "4e", 0, 0.464, 0.25], ["Rh", "4a", 0, 0, 0], ["F", "4e", 0, 0.0956, 0.25], ["F", "8f", 0.0219, 0.2832, 0.9667], ["F", "8f", 0.2279, 0.0297, 0.6234]], "relaxed_in": "r²SCAN", "starting_structure": "a calculated one from the Alexandria database"}, "ground_state": {"method": "r²SCAN", "program": "dft", "energy_above_hull_meV_per_atom": 1, "band_gap_eV": 0.74, "magnetic_order": "antiferromagnetic"}, "notes_on_the_results": {"notes": ["The remaining notes are on the crystal's structure and ground state.", "The ground state leaves out spin–orbit coupling, which is strong on Rh, and can change or remove the moments, and with them the order and any gap."]}, "run_times": {"this_property": ["HSE06 single point with band energies (14 atoms, 45 k-points, bands at 7 k-points, spin-polarised): 46 s on 16 vCPUs (Intel Xeon)."]}}